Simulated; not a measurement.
{"formula": "CuNi4Se8", "space_group": "F-43m", "property": "band gap", "method": {"name": "HSE06, without phonons or spin–orbit coupling", "program": "dft", "known_error": "In our tests HSE06 left no gap in two magnets that are measured to have one of about 1 eV or more."}, "notes": ["The calculation keeps the crystal's symmetry, so it could miss a gap that needs orbitals or charges to order, or atoms to pair."], "caution": "Some of these results are doubtful; see the notes after them.", "structure": {"cell": {"a": 9.987}, "sites": [["Cu", "4a", 0, 0, 0], ["Ni", "16e", 0.3777, 0.3777, 0.3777], ["Se", "16e", 0.1363, 0.1363, 0.1363], ["Se", "16e", 0.6146, 0.6146, 0.6146]], "relaxed_in": "r²SCAN", "starting_structure": "a calculated one from the Alexandria database"}, "values": {"band_gap_eV": 0.0, "sizes_of_the_largest_moments_within_atomic_spheres_μB": {"Ni": 0.8, "Se": 0.2, "Cu": 0.12}}, "ground_state": {"method": "r²SCAN", "program": "dft", "energy_above_hull_meV_per_atom": 12, "band_gap_eV": 0.0, "magnetic_order": "ferromagnetic", "kind_of_order_is_decided_in_this_method": false}, "notes_on_the_results": {"notes": ["It isn't counted as a half-metal in HSE06: the minority spin has a gap of 0.82 eV, but the Fermi level lies at or beyond its lower edge.", "HSE06's run for the gap ends with other moments than the ground state's: the net moment per formula unit goes from 0.23 to 1.07 μB and the moment on one Ni goes from 0.06 to 0.80 μB.", "The remaining notes are on the crystal's structure and ground state.", "DFT often gives a metal weak moments that the real one lacks, so this one's may not be real."]}, "run_times": {"this_property": ["HSE06 single point with band energies, 2 runs (13 atoms, 4×4×4 k-mesh, bands at 2 k-points, spin-polarised): 88 s to 2.1 min each on 16 vCPUs (AMD EPYC).", "PBEsol+U single point, 6 runs (13 atoms, 2×2×2 k-mesh, spin-polarised): 7 to 20 s each on 4 vCPUs (Intel Xeon), summing to 68 s.", "PBEsol+U search for the lowest filling of the orbitals (13 atoms, 2×2×2 k-mesh, spin-polarised, light settings): 2.1 min on 4 vCPUs (Intel Xeon Platinum 8259CL).", "Together these used 70 vCPU-minutes."]}}